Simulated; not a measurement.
{"formula": "PdPt8B5", "space_group": "C2/m", "property": "Bader charges", "method": {"name": "r²SCAN, with Bader's analysis of the density", "program": "our DFT code", "known_error": "In our tests on over 100 crystals, our DFT code's and VASP's mean charges of an element differed by 0.01 e in the median, and by about 0.3 e at most, in perchlorates, where our DFT code's match a calculation with all the electrons."}, "notes": ["Sites are numbered by element in the order of the structure's list, and are given only where an element's atoms differ by 0.05 e or more.", "A Bader charge is not an oxidation state: in a salt it's usually smaller, and in an alloy it also counts how the atoms share the space.", "Our own script averages the atoms' charges, and gives any maximum of the density on a bond between two like atoms of a non-metal or metalloid to those atoms.", "Electrons between the atoms, as in an electride, count as an atom's unless the density has a maximum there.", "The values leave out spin–orbit coupling."], "structure": {"cell": {"a": 17.364, "b": 3.387, "c": 6.407, "beta": 107.21}, "sites": [["Pd", "2a", 0, 0, 0], ["Pt", "4i", 0.0719, 0, 0.6657], ["Pt", "4i", 0.2562, 0, 0.3345], ["Pt", "4i", 0.3313, 0, 0.0009], ["Pt", "4i", 0.4086, 0, 0.6704], ["B", "2d", 0, 0.5, 0.5], ["B", "4i", 0.1286, 0, 0.1924], ["B", "4i", 0.196, 0, 0.7779]], "relaxed_in": "r²SCAN", "starting_structure": "a calculated one from the Alexandria database"}, "values": {"mean_charges_e": {"Pd": 0.05, "Pt": -0.28, "B": 0.43}, "charges_of_unlike_sites_e": {"Pt1": -0.32, "Pt2": -0.38, "Pt3": -0.11, "Pt4": -0.3, "B1": 0.36, "B2": 0.41, "B3": 0.49}, "mean_basin_volumes_Å3": {"Pd": 15.9, "Pt": 16.7, "B": 6.1}}, "ground_state": {"method": "r²SCAN", "program": "our DFT code", "energy_above_hull_meV_per_atom": 70, "magnetic_order": "none"}, "run_times": {"this_property": ["Our DFT code, r²SCAN single point with Bader charges (14 atoms, 512 k-points): 29 s on 16 vCPUs (Intel Xeon)."]}}